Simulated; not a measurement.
{"formula": "Y6As3PS2", "space_group": "C2/m", "property": "optical response and colour of a metal", "method": {"name": "r²SCAN", "program": "dft", "known_error": "In our tests on 21 metals, its reflectance near 633 nm missed the measured one by 4 percentage points in the median, but by 19 to 28 in copper, TiN and AuAl₂, and in an earlier test by 38 in VN."}, "notes": ["The spectrum is that of independent particles, without local fields or spin–orbit coupling. The free electrons' damping isn't calculated, but taken as 0.1 eV. The transitions between bands are smeared by 0.1 eV, and their lifetimes, which would smooth peaks and dips, are left out.", "A reflectance is a flat surface's at normal incidence, and the colour is that of its mirror reflection in daylight. They and ε are means over polarisations. The film is free-standing and has that mean ε, and the sunlight is AM1.5G. The sphere is far smaller than the wavelength, and a value for a range is a mean over photon energy.", "The lowest plasmon is taken as the first energy at which ε₁ rises through zero with an ε₂ under 2, or under 5 if that zero is sharp. The strongest peak of energy loss can lie far higher."], "structure": {"cell": {"a": 17.578, "b": 4.036, "c": 8.066, "beta": 103.11}, "sites": [["Y", "4i", 0.1642, 0, 0.5809], ["Y", "4i", 0.1656, 0, 0.0838], ["Y", "4i", 0.5003, 0, 0.2556], ["As", "2a", 0, 0, 0], ["As", "4i", 0.3319, 0, 0.6677], ["P", "2c", 0, 0, 0.5], ["S", "4i", 0.3323, 0, 0.1645]], "relaxed_in": "r²SCAN", "starting_structure": "a calculated one from the Alexandria database"}, "values": {"unscreened_plasma_energy_of_free_electrons_eV": 4.29, "least_unscreened_plasma_energy_over_polarisations_eV": 4.23, "polarisation_of_plasmon_and_onset": "none, as they are those of the mean ε", "lowest_plasmon_eV": 1.41, "interband_onset_eV": null, "width_of_clear_window_above_plasmon_eV": 0.27, "reflectance_percent": {"450 nm": 31, "550 nm": 25, "633 nm": 23, "650 nm": 22}, "permittivity_at_633_nm": {"ε1": 6.6, "ε2": 3.5}, "interband_ε2": {"0.5 eV": 3.7, "0.75 eV": 1.1, "1 eV": 0.59, "1.25 eV": 0.51, "1.5 eV": 0.46, "2 eV": 3.4, "3 eV": 7.4, "5 eV": 8.2}, "colour_CIELAB": {"L*": 57, "a*": -1, "b*": -8, "C*": 8}, "sunlight_absorbed_by_an_opaque_piece_percent": 59, "daylight_through_a_10_nm_film_percent": 61, "width_of_hyperbolic_range_eV": 0.0, "absorption_of_a_small_sphere_in_water_um2_per_um3": {"400 to 700 nm": 9.3, "700 to 1350 nm": 19}, "mean_interband_ε2_from_800_to_2500_nm": 0.95}, "ground_state": {"method": "r²SCAN", "program": "dft", "energy_above_hull_meV_per_atom": 10, "magnetic_order": "none"}, "notes_on_the_results": {"notes": ["The free electrons' plasma energy is 4.29 eV (4.4 along b, 4.3 at 34° from a and 4.2 at 47° from c). With the transitions between bands, the lowest plasmon lies at 1.41 eV, where the mean ε₁ rises through zero and ε₂, with the free electrons' part, is 1.1.", "Up to 8 eV, the mean ε₂ of the transitions between bands has a local peak of 8.2 at 5.0 eV. It is already over 1 at 0.3 eV, the lowest energy that is looked at, so no onset is given. But it falls under 1 higher up. Counting only energies below 5 eV, it stays there longest from 0.79 eV, and that stretch ends at 1.68 eV. It stays under 1 from the plasmon up to 1.68 eV, which is a clear window of 0.27 eV.", "Between 0.5 and 5 eV, a small sphere of it in water absorbs with its most prominent peak at 1.24 eV, where its cross-section for each volume is 89 μm² per μm³ and ε is −3.5 + 1.3i for the polarisation that absorbs most. The sphere's plasmon needs ε₁ near −3.5 and a small ε₂.", "From 6.59 eV to 6.98 eV, ε₁ is negative for one polarisation and positive for another, and that is the widest of several such stretches. But to count as hyperbolic it has to be larger in size than ε₂ in both, and no such range is 0.05 eV wide. Within that stretch it comes nearest at 6.78 eV, where ε is −0.52 + 7.7i along b and 0.49 + 7.0i at 23° from c."]}, "run_times": {"this_property": ["r²SCAN single point with independent-particle optics (12 atoms, 240 k-points, 120-point k-mesh for the optics, 173 bands, k·p interpolation between the k-points): 56 s on 16 vCPUs (AMD EPYC)."]}}